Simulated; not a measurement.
{"title": "Diffusion of Ru through Nb, as an interstitial", "series": ["Guests in Nb, between the sites", "Ru in elemental metals, between the sites"], "method": "Plane-wave PAW DFT in our DFT code, in a neutral periodic cell of the ideal crystal, of fixed size, at 0 K, with no zero-point energy or spin–orbit coupling. The learned potential PET-OMat-S 1.0 proposed starting structures, and gives none of the values. r²SCAN relaxed them with quicker settings: a 2×2×2 k-mesh, a smearing of 0.2 eV, coarser grids, larger cores for a host's late metals, and plane waves that fade out around 390 eV. r²SCAN's energies are single points at those structures, on a 5×5×5 mesh (interpolated from a coarser one) with that cutoff at 450 eV and a search for lower electronic and magnetic states, and are extrapolated from a smearing of 0.1 eV to none. PBEsol, RPBE and optB86b-vdW gave single points on the coarse mesh, with spin only where r²SCAN has moments and with those structures stretched to each one's own lattice, and take r²SCAN's correction for the mesh.", "search": "The potential found 2 forms and tried 32 paths between them. r²SCAN then made 21 relaxations, screened the saddles that could matter by single points, and made 24 climbing-image elastic bands, from bent starts. No saddle's vibrations were calculated. The search lets the guest push out a host atom that stays near, but adds no other defect to the ideal crystal. This is diffusion through the perfect lattice, while in a real film grain boundaries are often much faster.", "definitions": "The migration barrier is the highest saddle of the lowest path found on which the guest can travel without end, over the defect's lowest form. The highest saddle over the guest's own element is the solution energy plus the barrier. The guest comes from hexagonal close-packed Ru. A relaxation volume is by how much the defect would swell a free crystal, and directions are on the conventional cell's three axes.", "known_errors": "Against measurements, the main method's activation energies, by the lower of both routes, were 24% off on average (0.28 eV, and at worst 56% too low, for Ni in Zr) for 5 fast diffusers in Ti and Zr. Differences between guests in one host were off by 0.26 eV, which is 26% of their mean size, and 6 of the 6 over 0.3 eV had the right sign. That misses our mark for the values. The barrier wasn't checked apart from the other terms. In tests, a final mesh 1.6 times as dense moved 9 barriers by 0.01 eV on average (0.4% of their size, and 0.03 eV at most), and 21 vacancies' formation energies by 0.03 eV on average (1.4% of their size, and 0.13 eV at most). Cells of twice the size moved 14 barriers by 0.09 eV on average (3.0% of their size, and 0.39 eV at most), and 12 vacancies' formation energies by 0.07 eV on average (2.3% of their size, and 0.29 eV at most). VASP in our DFT code's place moved 7 barriers by 0.01 eV on average (0.3% of their size, and 0.02 eV at most), and 4 vacancies' formation energies by 0.01 eV on average (0.3% of their size, and 0.02 eV at most). The search can miss a lower path or form. Of 53 routes that a test searched again, twice as hard and with other potentials, 4 ended with a saddle or a resting form over 0.1 eV lower, and 2 with one that much higher, by up to 23% of the barrier. ", "host": {"name": "Nb", "structure": "body-centred cubic", "space_group": "Im-3m (229)", "r²SCAN lattice constants, Å": [3.304, 3.304, 3.304], "r²SCAN bulk modulus, GPa": 175, "supercell": "108 sites, at least 14.02 Å from their images"}, "values": {"migration barrier, eV": {"r²SCAN": 0.12, "PBEsol": 0.1, "RPBE": 0.1, "optB86b-vdW": 0.1}, "solution energy, eV": {"r²SCAN": 2.27, "PBEsol": 2.77, "RPBE": 2.42, "optB86b-vdW": 2.65}, "highest saddle over the guest's own element, eV": {"r²SCAN": 2.39, "PBEsol": 2.88, "RPBE": 2.52, "optB86b-vdW": 2.76}, "highest saddle over the guest on a host's site, eV": {"r²SCAN": 3.49, "PBEsol": 3.84, "RPBE": 3.49, "optB86b-vdW": 3.74}, "directions": "That barrier is for travel in all three dimensions.", "agreement": "r²SCAN, PBEsol, RPBE and optB86b-vdW put the migration barrier from 0.10 to 0.12 eV, a spread of 17% of r²SCAN's value."}, "rates": {"about": "Each is log₁₀ of a rate in s⁻¹, as ν exp(−E/kT) with that functional's energy. ν is 1 THz, the frequency in a sine-shaped well of the limiting hop's r²SCAN height, length and mass. That leaves out the entropy and the number of equivalent hops, which can add two or more decades, and an error of 0.1 eV is 0.75 decades at 400 °C. Where the barrier is under a few kT, this law doesn't hold.", "one interstitial's passages over the highest saddle": {"100 °C": {"r²SCAN": 10.4, "PBEsol": 10.6, "RPBE": 10.6, "optB86b-vdW": 10.6}, "400 °C": {"r²SCAN": 11.1, "PBEsol": 11.2, "RPBE": 11.2, "optB86b-vdW": 11.2}, "800 °C": {"r²SCAN": 11.4, "PBEsol": 11.5, "RPBE": 11.5, "optB86b-vdW": 11.5}}}, "the lowest form, in r²SCAN": {"form": "The guest lies off the sites, 1.33 Å from the nearest. Empty or shared sites: Nb (1.3 Å from the guest), Nb (1.6 Å from the guest). An atom of Nb lies off the sites, 2.34 Å from the guest. An atom of Nb lies off the sites, 2.32 Å from the guest.", "guest's nearest atoms' distances, Å": {"Nb": [2.32, 2.34, 2.58, 2.7, 2.7, 2.9, 2.91]}, "guest's Bader charge, e": -1.53, "guest's Bader volume, Å³": 20.1, "guest's moment, μB": 0.0, "relaxation volume, Å³": 22.9, "atoms around the guest (x y z from it, Å)": "Nb 1.56 0.71 -1.56; Nb -1.11 -1.74 1.11; Nb -0.83 2.29 0.84; Nb -2.52 0.40 -0.86; Nb 0.87 0.40 2.52; Nb -0.74 -1.23 -2.52; Nb 2.53 -1.23 0.74; Nb 0.89 -2.86 -0.89; Nb 2.52 2.05 0.74; Nb -0.74 2.06 -2.53; Nb -2.42 0.41 2.42"}, "the highest saddle, in r²SCAN": {"on a hop in which": "the guest moves 1.73 Å, an atom of Nb moves 1.03 Å and an atom of Nb moves 1.01 Å", "guest's nearest atoms' distances, Å": {"Nb": [2.31, 2.43, 2.43, 2.66, 2.67]}, "guest's Bader charge, e": -1.43, "guest's Bader volume, Å³": 19.8, "guest's moment, μB": 0.0, "relaxation volume, Å³": 22.9, "atoms around the guest (x y z from it, Å)": "Nb 1.65 1.62 0.00; Nb -0.95 -0.96 2.02; Nb -0.95 -0.96 -2.02; Nb -2.51 0.90 0.00; Nb 0.91 -2.51 0.00; Nb -0.69 2.54 1.64; Nb -0.69 2.55 -1.64; Nb 2.55 -0.70 -1.63; Nb 2.56 -0.70 1.64; Nb -2.39 -2.40 0.00"}, "path": {"about": "Energies here are r²SCAN's with the quicker settings, over form A, which is the lowest with the final ones. These hops can be repeated without end, and each round advances the guest by 0.95 Å along [1 -1 -1] on average.", "forms": {"A": {"energy, eV": 0.0, "form": "The guest lies off the sites, 1.33 Å from the nearest. Empty or shared sites: Nb (1.3 Å from the guest), Nb (1.6 Å from the guest). An atom of Nb lies off the sites, 2.34 Å from the guest. An atom of Nb lies off the sites, 2.32 Å from the guest."}}, "hops": [{"from": "A", "to": "A", "in which": "the guest moves 1.73 Å, an atom of Nb moves 1.03 Å and an atom of Nb moves 1.01 Å", "top, eV": 0.11}]}, "run_times": ["r²SCAN relaxation of the perfect supercell, in our DFT code (108 atoms): 98 s on 16 vCPUs (AMD EPYC).", "r²SCAN single points at the full cutoff, on the fine mesh with a search for lower electronic states, and on the coarse mesh, in our DFT code, 3 runs (108 to 109 atoms): 847 to 1,071 s each on 16 vCPUs (AMD EPYC).", "single points in PBEsol, RPBE, optB86b-vdW, in our DFT code, 2 runs (108 to 109 atoms): 233 to 469 s each on 8 vCPUs (AMD EPYC).", "relaxations of a reference crystal or molecule in each functional, in our DFT code, 4 runs (1 to 2 atoms): 4 to 13 s each on 8 vCPUs (AMD EPYC).", "a search for forms and paths with the learned potential PET-OMat-S 1.0, which only proposes structures (109 atoms): 647 s on 8 vCPUs (AMD EPYC).", "a stretch of the search for the lowest path, which is many r²SCAN relaxations and elastic bands, in our DFT code, 9 runs (109 atoms): 2,101 to 3,998 s each on 16 vCPUs (AMD EPYC)."]}